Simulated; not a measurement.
{"film": "amorphous Ga–Zn oxide (Ga:Zn = 1:1)", "defect": "two H in an oxygen vacancy", "method": "Plane-wave PAW DFT in VASP 6.6.1, with the potentials In_d, Ga_d_GW, Zn, O and H, at 450 eV, in a periodic amorphous cell of about 72 metal atoms, made self-consistent at the one k-point (¼, ¼, ¼). Each run begins with a rough one in PBEsol, which in a charged cell gives a BRMIX warning, as it starts from neutral atoms. Every run is a single point at a structure that r²SCAN relaxed in our DFT code, in a cell that a learned potential had quenched. A defect's structure is a minimum from a search about one site. It needn't be the lowest there, nor its charge the stable one. The cell has one defect for about 100 O, and a uniform background cancels any charge. Its O are matched to the perfect film's by the least movement, which also names any vacant site, and a distance from the defect is from the nearest of that site and its H. r²SCAN and LAK are meta-GGAs, and HSE06 is a screened hybrid. A quadrupole coupling, as NMR sees it, is C_Q = eQV_zz/h, where V_zz is the largest principal value in size of the electric field gradient at the nucleus, with the atoms at rest and no spin. η is that tensor's asymmetry, from 0 to 1, and near 1 the sign of C_Q means little. Q is 2.85783 for ²H, −25.58 for ¹⁷O, 772 for ¹¹⁵In, 107 for ⁷¹Ga and 122 for ⁶⁷Zn, in mb (Pyykkö, Mol. Phys. 116, 1328, 2018), the last good to 8%. The cores are frozen, so their polarisation is left out. The atoms described are any H, any hydroxyl's O, the nearest metal to any H on metal and, where electrons are trapped, the nearby metal or pair of metals whose spheres gain most s electrons in r²SCAN. Beside an H, those must also match the metals that hold the electrons in our DFT code. If that leaves no O or no metal, the most changed one is added, which is that within 4 Å whose 1s level the defect moves most, up or down. In, Ga and Zn count as bonded to O within 2.65, 2.35 and 2.5 Å, and to H within 2.45, 2.2 and 2.25, and H to O within 1.3.", "film's_making": "The film is modelled by 8 cubic, periodic and stoichiometric cells of 162 atoms, with no surface and no hydrogen of their own. A learned potential cooled each from a melt, at 10 K/ps from 1,900 to 700 K, at no pressure. r²SCAN relaxed the cells to zero pressure, though a cube keeps a shear stress of about 1 GPa, and aged them: it put a vacancy (neutral, and +2) or a proton at each O, or a hydride beside each metal atom, relaxed, undid that and relaxed again, and kept any form that was over 0.04 eV lower with no O–O or metal–metal bond. A wider search can still find lower ones. A sputtered or ALD film isn't made so, and its structure may differ.", "known_errors": "Against PySCF's r²SCAN with all electrons in 11 small molecules, the gradients at In, Ga and Zn were on average 10 to 12% too small with the usual potentials, and 2 to 4% with semicore ones, which free the next s and p shells. With either they were about 4% too small at O, and 3% too large at H. In four cells of amorphous InGaZnO₄, semicore potentials raised In's by 10%, Ga's by 9% and Zn's by 4%. No value here is corrected for that. In five defects' cells with the usual potentials, a cutoff of 600 eV or four k-points moved an element's in r²SCAN by under 1% on average. No larger cell was tried, and no second code has repeated a film.", "lab_check": "Against seven measured couplings of Zn, Ga and O in crystalline oxides and hydroxides, r²SCAN's median miss was 20%, which misses our bar of 15%, LAK's 20% and HSE06's 18%. r²SCAN's were 20 to 26% too small at three Ga, 43% at the one Zn, and up to 17% too large at three O. With semicore potentials, which we tried afterwards, its median miss was 18%. We found none at In or H, or in a film.", "series": "Quadrupole couplings: pairs of H in oxygen vacancies in amorphous Ga–Zn oxide (Ga:Zn = 1:1)", "cell": {"name": "cell 5, site 101", "atoms_with_no_defect": "Ga36 Zn36 O90", "side_Å": 12.7, "film's_density_g/cm³": 5.17}, "charge": "0", "hydrogen_is": "two H on metals", "metals_about_the_vacant_site_in_the_perfect_film": "Ga2Zn", "atoms_within_4_Å_of_the_defect_or_described_below,_by_their_numbers_in_this_cell,_xyz_in_Å": "the vacant site: -0.15 -0.12 -0.09; H 161: 0.00 0.00 0.00; H 162: 1.86 -1.07 1.78; Ga 26: -0.05 0.86 1.28; Zn 70: 1.43 -2.61 2.05; Zn 68: 3.18 -0.85 2.78; O 135: 1.56 1.58 1.84; O 81: -1.53 -0.89 -2.25; O 120: 1.34 -3.41 0.29; O 116: 2.29 -0.06 4.41; Ga 35: -2.44 0.62 -1.65; O 119: -2.98 0.36 0.07; O 156: -1.22 2.39 1.19; O 118: 4.39 0.43 2.02; O 114: -0.91 0.28 2.81; O 109: 4.33 -2.45 2.86; O 75: -0.50 -2.75 2.78; Ga 23: 0.05 -0.72 -3.10; O 93: 0.95 0.94 -2.84; O 107: 1.91 -3.75 3.55; Ga 11: 1.84 1.63 3.66; O 96: 0.97 3.18 -0.50; O 149: -1.78 2.30 -2.06; Zn 43: 2.59 2.44 0.36; Ga 24: 4.87 0.28 0.27; Zn 63: 0.32 2.84 -2.24; Ga 18: -2.98 1.80 1.20; Ga 3: -1.36 -1.31 3.52; O 137: 5.01 -1.53 -0.08; O 131: 1.26 -2.06 -3.01; Zn 60: 1.55 -3.24 -1.55; Ga 30: 5.49 -2.47 1.42; Zn 71: 2.94 0.72 -2.49; Ga 27: -0.27 3.91 0.62; O 157: 3.75 1.30 -0.79", "about_this_form": ["The film doesn't go back once this defect is undone, so its changes include a lasting rearrangement."], "nuclei": [{"nucleus": "²H of atom 161", "is": "an H on metal", "neighbours_(and_how_many_O_each_metal_has)": "Ga at 1.54 Å (3 O); nearest O at 2.87 and 2.88 Å", "C_Q_MHz": {"r²SCAN": 0.08, "LAK": 0.084, "HSE06": 0.081}, "η": {"r²SCAN": 0.04, "LAK": 0.04, "HSE06": 0.04}}, {"nucleus": "²H of atom 162", "is": "an H on metal", "neighbours_(and_how_many_O_each_metal_has)": "Zn at 1.61 Å (3 O), Zn at 1.67 Å (3 O); nearest O at 2.67 and 2.82 Å", "C_Q_MHz": {"r²SCAN": -0.049, "LAK": -0.05, "HSE06": -0.05}, "η": {"r²SCAN": 0.97, "LAK": 0.97, "HSE06": 0.97}}, {"nucleus": "¹⁷O of atom 93", "is": "the most changed O within 4 Å", "neighbours_(and_how_many_O_each_metal_has)": "Ga at 1.91 Å (4 O), Zn at 2.01 Å (5 O), Zn at 2.03 Å (4 O), Zn at 2.09 Å (4 O)", "from_the_defect_Å": 3.14, "in_the_perfect_film": "Zn at 1.90 Å (5 O), Zn at 1.94 Å (4 O), Zn at 1.95 Å (4 O)", "moved_from_there_Å": 0.21, "in_the_perfect_film_in_r²SCAN": {"C_Q_MHz": 2.61, "η": 0.66}, "C_Q_MHz": {"r²SCAN": 2.53, "LAK": 2.4, "HSE06": 2.57}, "η": {"r²SCAN": 0.84, "LAK": 0.84, "HSE06": 0.86}}, {"nucleus": "⁷¹Ga of atom 26", "is": "the nearest metal to an H on metal", "neighbours": "O at 1.85, 1.85 and 1.92 Å; H at 1.54 Å; nearest metal Ga at 3.08 Å", "from_the_defect_Å": 1.54, "in_the_perfect_film": "O at 1.82, 1.82, 1.84 and 1.89 Å; nearest metal Ga at 3.03 Å", "moved_from_there_Å": 0.12, "in_the_perfect_film_in_r²SCAN": {"C_Q_MHz": 14.4, "η": 0.64}, "C_Q_MHz": {"r²SCAN": -28.8, "LAK": -28.4, "HSE06": -29.4}, "η": {"r²SCAN": 0.68, "LAK": 0.7, "HSE06": 0.69}}, {"nucleus": "⁶⁷Zn of atom 70", "is": "the nearest metal to an H on metal", "neighbours": "O at 1.93, 1.95 and 2.06 Å; H at 1.61 Å; nearest metal Zn at 2.58 Å", "from_the_defect_Å": 1.61, "in_the_perfect_film": "O at 1.90, 1.91 and 1.94 Å; nearest metal Zn at 2.83 Å", "moved_from_there_Å": 2.67, "in_the_perfect_film_in_r²SCAN": {"C_Q_MHz": 49.3, "η": 0.2}, "C_Q_MHz": {"r²SCAN": 20.9, "LAK": 21.2, "HSE06": 21.8}, "η": {"r²SCAN": 0.41, "LAK": 0.41, "HSE06": 0.43}}], "other_atoms_within_4_Å": {"columns": "the atom (and its neighbours), its distance from the defect in Å, C_Q in MHz in the perfect film in r²SCAN, the same here in r²SCAN, LAK and HSE06, and η here in r²SCAN", "rows": ["Zn 68 (3 O and 1 H, was 4 O) 1.67 21.3 11.7 11.8 11.9 0.60", "O 135 (Ga2Zn) 2.67 5.46 5.37 5.07 5.54 0.34", "O 81 (Ga3) 2.68 5.40 4.54 4.20 4.73 0.09", "O 120 (GaZn2) 2.82 -4.94 5.26 4.90 5.44 0.36", "O 116 (Ga2Zn, was Ga2Zn2) 2.86 -2.17 -2.83 -2.63 -3.00 0.89", "Ga 35 (4 O) 2.86 12.5 19.3 19.4 20.1 0.24", "O 119 (Ga2Zn) 2.87 5.32 4.06 3.78 4.18 0.93", "O 156 (Ga3) 2.93 4.73 4.73 4.43 4.92 0.45", "O 118 (GaZn2) 2.95 5.31 5.18 4.85 5.36 0.40", "O 114 (Ga2Zn) 2.97 5.23 5.13 4.79 5.30 0.62", "O 109 (GaZn3, was GaZn2) 3.02 4.52 3.14 2.96 3.22 0.70", "O 75 (GaZn3, was GaZn2) 3.06 3.96 2.27 2.13 2.37 0.92", "Ga 23 (4 O) 3.08 -19.7 -15.5 -15.4 -16.0 0.83", "O 107 (Zn3, was GaZn2) 3.20 4.73 3.72 3.41 3.88 0.93", "Ga 11 (4 O) 3.29 12.7 13.2 13.2 13.6 0.45", "O 96 (GaZn2) 3.36 4.89 5.15 4.76 5.29 0.45", "O 149 (GaZn3) 3.52 -3.51 -3.49 -3.35 -3.65 0.36", "Zn 43 (4 O) 3.58 14.1 11.0 11.2 11.2 0.34", "Ga 24 (4 O) 3.63 8.2 8.6 8.6 9.1 0.33", "Zn 63 (4 O) 3.63 29.4 23.3 23.7 23.8 0.50", "Ga 18 (4 O) 3.65 -18.7 -14.4 -14.3 -14.9 0.40", "Ga 3 (4 O) 3.67 11.2 -8.9 -8.8 -9.3 0.49", "O 137 (Ga2Zn) 3.68 5.36 4.96 4.51 5.18 0.20", "O 131 (Ga2Zn) 3.78 5.69 5.28 4.94 5.44 0.05", "Zn 60 (3 O, was 4 O) 3.84 22.1 46.8 47.5 47.6 0.38", "Ga 30 (4 O) 3.91 -11.1 -12.1 -12.1 -12.6 0.30", "Zn 71 (4 O) 3.92 -18.3 12.2 12.5 12.6 0.65", "Ga 27 (4 O) 3.97 -14.6 -11.4 -11.3 -12.1 0.88", "O 157 (GaZn3) 3.98 2.60 2.97 2.71 3.09 0.72"]}, "run_times": ["r²SCAN ground state, with core levels and field gradients, in VASP, 2 runs (162 to 163 atoms): 618 to 818 s each on 16 vCPUs (AMD EPYC, Intel Xeon).", "LAK ground state, with core levels and field gradients, in VASP (163 atoms): 764 s on 16 vCPUs (AMD EPYC).", "HSE06 ground state, with core levels and field gradients, in VASP (163 atoms): 3,070 s on 16 vCPUs (Intel Xeon)."]}